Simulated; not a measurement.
{"formula": "Rb2Li14Pb3O14", "space_group": "Immm", "property": "point defect", "of": {"defect": "Mg on Li's site", "site": ["Li", "4g", 0, 0.3421, 0]}, "method": {"name": "DD-RSH-CAM supercell at one k-point, with the atoms held where r²SCAN left them after a search in PBEsol, and corrected for its size", "program": "VASP 6.6.1, with our DFT code for the band gap and the permittivities, and pydefect 0.10.1 for the correction", "known_error": "Seventeen donors' levels were 0.19 eV from measured ones on average, but the six deeper than 0.1 eV were 0.4 off and the worst 1.7."}, "notes": ["Charges from +1 to −1 were calculated, in a supercell of 132 atoms whose images lie 10.8 Å apart. There, at one mean-value k-point, away from Γ, VASP relaxed twelve defect structures with PBEsol, and then, with r²SCAN, the best at each charge that the defect held. A relaxation stops, often at its first step in the second functional, once it is predicted to gain under 4 meV more in the first or 8 meV in the second, and that gain is counted. One that runs out of steps may have up to 50 meV left. The size correction (after Kumagai and Oba) uses a static permittivity of 8.5 to 14.4 by axis. Of three sites it is on the one that is lowest at a charge of +1, by 0.01 and 0.02 eV in PBEsol. Its other charges were started only there, and on another site its levels may differ.", "VASP then ran DD-RSH-CAM on two of the defect's structures and on the perfect cell, with the atoms held. Those are the states that were stable in r²SCAN or might become so, and the hybrid hasn't tested any other charge. The valence-band top is the perfect cell's highest level, moved by r²SCAN's step from its k-point to the true top, and the gap of 5.0 eV is DD-RSH-CAM's by our DFT code. These values leave out spin–orbit coupling, which widens the ground state's gap by 0.02 eV. DD-RSH-CAM's share of exact exchange falls from 100% at short range to 29% at long range, which is the inverse of the crystal's electronic permittivity, and is half way between at 0.4 Å.", "Only the nearest neighbours are listed, so longer bonds may be left out.", "In our tests on nine oxides of Zn, Cd or main-group metals, DD-RSH-CAM's gap was always wider than the measured one, by 0.7 eV on average. So this gap may be too wide, and levels may lie nearer one edge or both than is given.", "The remaining notes are on the crystal's structure and ground state.", "The gap in r²SCAN is typically 20 to 30% too narrow, by our tests."], "caution": "Some of these results are doubtful; see the notes after them.", "structure": {"cell": {"a": 7.27, "b": 7.958, "c": 12.837}, "sites": [["Rb", "4e", 0.2671, 0, 0], ["Li", "4g", 0, 0.3421, 0], ["Li", "8l", 0, 0.3547, 0.2688], ["Li", "16o", 0.2273, 0.344, 0.1345], ["Pb", "2c", 0.5, 0.5, 0], ["Pb", "4i", 0, 0, 0.228], ["O", "4f", 0.2048, 0.5, 0], ["O", "8l", 0, 0.187, 0.3728], ["O", "8l", 0, 0.2184, 0.1289], ["O", "8m", 0.2915, 0, 0.2497]], "relaxed_in": "r²SCAN", "starting_structure": "a calculated one from the Materials Project"}, "values": {"host_band_gap_eV": 5.01, "stable_charges": [1, 0], "further_charges_may_be_stable": true, "transition_levels": [{"charges": "+1/0", "above_valence_band_eV": null, "below_conduction_band_eV": null}]}, "ground_state": {"method": "r²SCAN", "program": "our DFT code", "energy_above_hull_meV_per_atom": 0, "magnetic_order": "none"}, "notes_on_the_results": {"notes": ["As the Fermi level rises through the gap, the defect's charge goes from +1 to 0. (+1/0) isn't settled: at a charge of 0, the study in r²SCAN, with self-interaction taken out, traps its electron, and the hybrid binds it less than that study does, and by under 0.6 eV if at all, on a structure from that study. It isn't known whether the defect can turn negative.", "Counting from the valence-band top, the study from r²SCAN's energies, in HSE06's gap of 3.4 eV, has (+1/0) at 2.56 eV. That puts (+1/0) 0.86 eV below HSE06's conduction-band bottom. That study's energy at a charge of 0 isn't plain r²SCAN's, whose self-interaction tends to spread a carrier. The trapped electron's energy is taken from its orbital, as calculated in the same structure without that carrier. Not all of that study's levels are settled.", "At a charge of +1, it has 4 O at 1.93 Å, where Li had 4 O at 1.94 Å.", "With self-interaction taken out, the study in r²SCAN traps an electron 0.86 eV from the conduction-band bottom, at a charge of 0. Methods can differ by half an eV or more on such a carrier, even on one structure.", "At a charge of −1 the extra electrons spread widely from each of the search's usual starting structures that settled in PBEsol, whose conduction band lies too low. So four distorted starting structures were relaxed again at a k-point where that band lies 0.26 eV higher. None gave a settled structure with those electrons localised in the gap. A DX centre isn't ruled out.", "These further numbers aren't settled. A state at a charge of 0 isn't counted, since a carrier is bound less than in r²SCAN with its self-interaction taken out. If it is counted, then by DD-RSH-CAM's own states, at +1 and 0, (+1/0) lies 0.55 eV below the conduction-band bottom.", "No starting structure put a second electron into the first one's distortion, so a state with two may lie lower than any here, which would deepen its level or add one."]}, "run_times": {"this_property": ["Our DFT code, r²SCAN DFPT permittivity and Born charges with their ground state (33 atoms, 48 k-points, further k-points of its own for the field's response): 19 s on 16 vCPUs (AMD EPYC).", "Our DFT code, RPA@r²SCAN dielectric matrix at one q-point with its ground state (33 atoms, 3 k-points, 1,549 empty bands, 150 eV screening cutoff): 41 s on 16 vCPUs (AMD EPYC).", "Our DFT code, DD-RSH-CAM single point (33 atoms, 32 k-points): 3.8 min on 16 vCPUs (Intel Xeon).", "Our DFT code, DD-RSH-CAM's screened stand-in single point with band energies (33 atoms, 32 k-points, bands at 2 k-points): 4.5 min on 16 vCPUs (Intel Xeon).", "Our DFT code, r²SCAN single point (33 atoms, 32 k-points): 19 s on 4 vCPUs (AMD EPYC).", "Our DFT code, HSE06 single point with band energies (33 atoms, 32 k-points, bands at 2 k-points): 2.3 min on 16 vCPUs (AMD EPYC).", "Our DFT code, r²SCAN single point with band energies (33 atoms, 4×4×4 k-mesh, bands at 4 k-points): 7 s on 16 vCPUs (AMD EPYC).", "Our DFT code, r²SCAN DFPT Γ-point phonons, permittivity and Born charges with their ground state (33 atoms, 48 k-points, further k-points of its own for the field's response): 89 s on 16 vCPUs (AMD EPYC).", "pydefect, finite-size charge corrections, 19 runs: 2 to 5 s each on 4 vCPUs (AMD EPYC), summing to 56 s.", "Its runs, timed or not, include those on the perfect crystal, and the semilocal search for the defect's structures."]}}